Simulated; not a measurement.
{"formula": "Cs2TlRh3F12", "space_group": "R-3m", "property": "refractive index and optical absorption", "method": {"name": "r²SCAN by independent particles, moved to HSE06's gap, without excitons, local fields, phonons or spin–orbit coupling", "program": "dft"}, "notes": ["If this gap lies between the filled and the empty d levels of Rh, excitations within that shell can absorb light far below it.", "The onsets share the error of HSE06's gap. In our tests on 13 compounds of Ru, Rh or Os without moments, to which it gave under 2.3 eV, HSE06's gap was always wider than the measured one, by 0.35 eV on average.", "In our tests on five halides of Tl or Pb, HSE06's gap with the coupling was 0.4 to 1.0 eV narrower than the measured one.", "The remaining notes are on the crystal's structure and ground state.", "In our tests on compounds of Rh, Ir, Pd, Pt or Au with oxygen or a halogen, the gap in r²SCAN was typically 30 to 50% narrower than HSE06's, which may itself be too wide."], "caution": "Some of these results are doubtful; see the notes after them.", "values": {"refractive_index_at_long_wavelengths": 1.75, "electronic_permittivity": 3.08, "refractive_index_at_589_nm": 1.81, "refractive_index_at_589_nm_by_polarisation": {"across c": 1.84, "along c": 1.75}, "birefringence_at_long_wavelengths": 0.051, "birefringence_at_589_nm": 0.094, "abbe_number": 15, "onset_of_direct_absorption_at_1_per_μm_eV": 3.06, "onset_above_band_gap_eV": 0.19, "onset_of_direct_absorption_at_10_per_μm_eV": 3.71, "direct_absorption_at_589_nm_per_μm": 0, "efficiency_of_an_ideal_solar_cell_0.5_μm_thick_by_direct_absorption_percent": 4.1}, "structure": {"cell": {"a": 7.393, "c": 19.586}, "sites": [["Cs", "6c", 0, 0, 0.3819], ["Tl", "3a", 0, 0, 0], ["Rh", "9d", 0.5, 0, 0.5], ["F", "18h", 0.1354, 0.8646, 0.1501], ["F", "18h", 0.1439, 0.8561, 0.7343]], "relaxed_in": "r²SCAN", "starting_structure": "a calculated one from the Alexandria database"}, "ground_state": {"method": "r²SCAN", "program": "dft", "energy_above_hull_meV_per_atom": 0, "magnetic_order": "none"}, "notes_on_the_results": {"notes": ["The shift to HSE06's gap, of 1.56 eV, is probably set by d or f levels. It would then be false for the other transitions, and this spectrum far from the real one.", "Every transition is moved up by 1.56 eV, which makes the least direct gap 2.87 eV, as in HSE06. That is also its band gap.", "The transition across r²SCAN's least direct gap, at Γ, is forbidden or nearly so: its Kane energy 2|p|²/m is under 0.01 eV. No transition at that point up to 3.0 eV higher has a mean Kane energy of 1 eV.", "Some polarisation reaches 1 per μm at 3.03 eV, and at 4.23 eV all of them do, a spread of 1.19 eV. By axis, it is first reached at 3.03 eV across c and 4.23 eV along c.", "Up to 10 eV, the mean ε₂, smoothed by 0.1 eV, has 5 peaks, of which the lowest in energy and the most prominent are 2.0 at 4.0 eV, 1.6 at 4.4 eV, 4.8 at 8.2 eV and 3.9 at 8.8 eV.", "Sunlight (AM1.5G) offers 2.6 mA/cm² above the band gap of 2.87 eV, of which a film 500 nm thick on a mirror, with no reflection at its front, absorbs 1.8. With only the radiative loss of a perfect absorber with that gap, a film's efficiency would be 4.1%. That is as uncertain as the absorption near the edge.", "The shift exceeds the gap that it corrects, so the strength of the absorption near the edge is uncertain. If p, d or f levels of Tl form a band edge, spin–orbit coupling mixes them, which can brighten a weak or forbidden transition, though not one that parity forbids, and can shrink the spread between polarisations.", "Spin–orbit coupling, which is left out, narrows the least direct gap by 0.08 eV, and may move the onsets by as much."], "on_the_method": {"known_error": "In our test on pyrite, in which so large a shift was set by d levels, this method put the edge of absorption over 1 eV too high."}}, "run_times": {"this_property": ["HSE06 single point (18 atoms, 4×4×4 k-mesh): 22 s on 16 vCPUs (AMD EPYC).", "r²SCAN single point with independent-particle optics (18 atoms, 4×4×4 k-mesh, 161 bands, k·p interpolation between the k-points): 2.1 min on 4 vCPUs (Intel Xeon).", "r²SCAN single point with independent-particle optics (18 atoms, 4×4×4 k-mesh, 1 k-point for the optics, 40 empty bands): 33 s on 4 vCPUs (Intel Xeon).", "Together these used 16 vCPU-minutes."]}}